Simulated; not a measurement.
{"formula": "HgCd3Te4", "space_group": "I-42m", "property": "Seebeck coefficient against doping and temperature", "of": {"carriers": "holes"}, "method": {"name": "Boltzmann equation at a constant relaxation time, on r²SCAN's bands with spin–orbit coupling and without rVV10", "program": "The DFT code and BoltzTraP2 26.3.1", "known_error": "In our tests on 18 doped crystals with gaps under 1 eV in r²SCAN, it missed 76 measured coefficients by 24 μV/K in the median, and nine in ten by under 100."}, "notes": ["BoltzTraP2 interpolated the bands from 126 k-points that symmetry leaves distinct, and misses further points near the edges by about 1 meV.", "The undoped values hang on the gap, and the coefficient above all on the assumption that electrons and holes have the same relaxation time. At 300 and 600 K they hold only for a perfect crystal, since a real one's defects can outnumber so few carriers. At 300 K the coefficient can be tens of μV/K off, since the sums count no state over 18 kT from the Fermi level.", "Each mass is that of one parabolic band with as many holes and the same conductivity or Seebeck coefficient. Those are of the holes alone, and count the undoped crystal's own among them.", "The values without an axis are for grains of all orientations side by side.", "While one sign of carrier conducts, the coefficient depends on how the relaxation time changes with energy, and not on its length. The second set of values has scattering in proportion to the density of states, which in doped crystals missed measurements by more, nearly always falling short, and sometimes had the wrong sign.", "Doping only moves the Fermi level in the static crystal's bands, which is crude at 10²¹ per cm³. Phonon drag and polarons are left out, and whether the crystal can be so doped or so heated isn't calculated.", "The remaining notes are on the crystal's structure and ground state.", "Without spin–orbit coupling, a narrow gap in r²SCAN+rVV10 of a compound of Sb, Te, Hg or Tl can be too wide as well as too narrow.", "With spin–orbit coupling a gap in r²SCAN+rVV10 is usually too narrow, so it needn't be nearer the real one than the gap without."], "caution": "Some of these results are doubtful; see the notes after them.", "values": {"net_doping_per_cm3": [1e+18, 1e+19, 1e+20, 1e+21], "seebeck_coefficient_microvolt_per_K": {"300 K": [458, 264, 101, 30], "600 K": [530, 356, 173, 61], "900 K": [34, 396, 226, 89]}, "seebeck_coefficient_with_scattering_by_density_of_states_microvolt_per_K": {"300 K": [403, 213, 64, 7], "600 K": [0, 291, 121, 19], "900 K": [-323, -22, 158, 34]}, "seebeck_coefficient_by_axis_microvolt_per_K": {"a": {"300 K": [458, 264, 101, 30], "600 K": [530, 356, 173, 60], "900 K": [33, 396, 226, 88]}, "c": {"300 K": [458, 264, 101, 30], "600 K": [530, 356, 173, 62], "900 K": [36, 396, 226, 92]}}, "conductivity_over_relaxation_time_1e18_per_ohm_m_s": {"300 K": [0.054, 0.53, 5.1, 39], "600 K": [0.051, 0.5, 4.8, 38], "900 K": [0.13, 0.48, 4.6, 38]}, "conductivity_over_relaxation_time_by_axis_1e18_per_ohm_m_s": {"a": {"300 K": [0.054, 0.54, 5.1, 39], "600 K": [0.051, 0.5, 4.8, 39], "900 K": [0.13, 0.48, 4.6, 38]}, "c": {"300 K": [0.054, 0.53, 5.1, 38], "600 K": [0.051, 0.5, 4.8, 38], "900 K": [0.13, 0.48, 4.5, 38]}}, "undoped_seebeck_coefficient_microvolt_per_K": {"300 K": -679, "600 K": -324, "900 K": -211}, "undoped_seebeck_coefficient_with_scattering_by_density_of_states_microvolt_per_K": {"300 K": -847, "600 K": -413, "900 K": -270}, "undoped_seebeck_coefficient_by_axis_microvolt_per_K": {"a": {"300 K": -680, "600 K": -325, "900 K": -212}, "c": {"300 K": -677, "600 K": -323, "900 K": -210}}, "undoped_conductivity_over_relaxation_time_1e18_per_ohm_m_s": {"300 K": 4.9e-05, "600 K": 0.02, "900 K": 0.18}, "undoped_conductivity_over_relaxation_time_by_axis_1e18_per_ohm_m_s": {"a": {"300 K": 4.9e-05, "600 K": 0.02, "900 K": 0.19}, "c": {"300 K": 4.9e-05, "600 K": 0.02, "900 K": 0.18}}, "undoped_carriers_of_each_sign_per_cm3": {"300 K": 100000000000000.0, "600 K": 5e+16, "900 K": 5.4e+17}, "fermi_level_below_the_valence_band_top_eV": {"300 K": [-0.07, -0.01, 0.09, 0.38], "600 K": [-0.2, -0.08, 0.07, 0.37], "900 K": [-0.34, -0.17, 0.02, 0.36]}, "conductivity_mass_in_electron_masses": {"300 K": [0.52, 0.53, 0.56, 0.73], "600 K": [0.56, 0.56, 0.58, 0.73], "900 K": [0.6, 0.6, 0.62, 0.75]}, "seebeck_mass_in_electron_masses": {"300 K": [0.76, 0.76, 0.79, 0.98], "600 K": [0.79, 0.8, 0.82, 1.0], "900 K": [0.84, 0.84, 0.86, 1.0]}, "highest_power_factor_over_relaxation_time_1e10_W_per_m_K2_s": {"300 K": 5.4, "600 K": 15, "900 K": 30}, "doping_at_that_power_factor_per_cm3": {"300 K": 6e+19, "600 K": 2e+20, "900 K": 1e+21}, "seebeck_coefficient_at_that_power_factor_microvolt_per_K": {"300 K": 130, "600 K": 126, "900 K": 89}, "with_a_coefficient_of_at_least_100_microvolt_per_K": {"highest_power_factor_over_relaxation_time_1e10_W_per_m_K2_s": {"900 K": 30}, "doping_at_that_power_factor_per_cm3": {"900 K": 7e+20}, "seebeck_coefficient_at_that_power_factor_microvolt_per_K": {"900 K": 102}}, "gap_of_these_bands_eV": 0.52}, "structure": {"cell": {"a": 6.518, "c": 13.042}, "sites": [["Hg", "2a", 0, 0, 0], ["Cd", "2b", 0, 0, 0.5], ["Cd", "4d", 0, 0.5, 0.25], ["Te", "8i", 0.2494, 0.2494, 0.3747]], "relaxed_in": "r²SCAN+rVV10", "starting_structure": "a calculated one from the Alexandria database"}, "ground_state": {"method": "r²SCAN+rVV10", "program": "dft", "energy_above_hull_meV_per_atom": 3, "magnetic_order": "none"}, "notes_on_the_results": {"notes": ["The undoped crystal's own electrons and holes change the coefficient by 10 μV/K or more up to 10¹⁸ per cm³ at 600 K and up to 10¹⁹ at 900 K, and the second set's often at heavier doping and lower temperature too. Those values hang on the gap, and on giving electrons and holes the same relaxation time. r²SCAN usually makes a gap too narrow. HSE06 gives these bands a gap of 0.87 eV.", "The bands have a gap of 0.52 eV, against a gap of 0.78 eV without spin–orbit coupling.", "Within 0.3 eV of their top, the valence bands have maxima at Γ (one valley, shared by 2 bands).", "The highest power factor is sought among the dopings of 10¹⁷ to 10²¹ per cm³ that give the coefficient the carriers' own sign, and leave the Fermi level within 0.5 eV of the gap. At 900 K it is still rising at one of those limits. At 900 K its coefficient is under 100 μV/K in size, so the carriers' own conduction of heat would leave a poor thermoelectric."]}, "run_times": {"this_property": ["r²SCAN single point, 2 runs (8 atoms): 5 s (32 k-points) and 15 s (147 k-points) on 4 vCPUs (Intel Xeon 6975P-C).", "r²SCAN single point with band energies, 2 runs (8 atoms, 75 k-points): 20 s (bands at 3 k-points) and 22 s (bands at 61 k-points) on 4 vCPUs (AMD EPYC).", "r²SCAN+SOC single point with band energies, 3 runs (8 atoms, 75 k-points): from 36 s (bands at 17 k-points) to 2.1 min (bands at 47 k-points) on 4 vCPUs, summing to 3.7 min.", "r²SCAN+SOC single point with band energies (8 atoms, 75 k-points, bands at 70 k-points): 4 s on one H100 GPU.", "BoltzTraP2, band interpolation and Boltzmann transport (8 atoms, 8 bands, 126 irreducible k-points): 6 s on 4 vCPUs (Intel Xeon).", "BoltzTraP2, band interpolation and search for valleys (8 atoms, 8 bands, 126 irreducible k-points): 5 s on 4 vCPUs (AMD EPYC).", "Together these used 20 vCPU-minutes and 4 s of an H100."]}}